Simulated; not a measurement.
{"material": "PdSb on 4H-SiC(000-1)", "family": "contacts to silicon carbide", "design": {"semiconductor": "4H-SiC", "face": "(000-1)", "contact": "PdSb"}, "name": "PdSb on 4H-SiC(000-1)", "semiconductor": "4H-SiC", "semiconductor_face": "(000-1)", "contact": "PdSb", "contact_structure": "relaxed from COD 1538673", "contact_space_group": "P6_3/mmc", "spin": "none, so any magnetic order is left out", "terminating_element": null, "segregated_element": null, "method": "Periodic cells of alternating semiconductor and contact, each with two interfaces and its own orientation of the contact, which takes the strain. The learned potential PET-MAD chose each cell's endings and arrangement. Our DFT code then relaxed all but the semiconductor's middle in r²SCAN (PAW, 480 eV). A barrier joins r²SCAN's Fermi level to the bulk's HSE06 band edges through the electrostatic potential in that middle, with spin–orbit coupling in the valence edge. It is the named face's, and the interface energy is the mean of that face's and the opposite one's. The interface energy is against the bulk semiconductor and the strained contact, whose strain energy is the learned potential's, at the chemical potentials given, which are in the middle of any range that is left free, and against the pure element for any added atoms. That with no reservoir has each cell at the potentials that favour it least, of those that the two crystals allow. A relaxation has settled once its forces are under 0.12 eV/Å and the next step promises under 0.03 eV, or once they are under 0.35 eV/Å and two steps have gained under 0.03 eV.", "check_against_measurements": {"summary": "This method failed its comparison with measurements on such contacts. Against 8 published barriers of cleanly laid or reacted contacts on bare 6H-SiC, it was 0.39 eV off (root mean square), and 0.18 eV too high on average. Seven more, on oxygen-covered 3C-SiC, were 0.71 eV too low. Over all 15, the difference between two contacts was 0.51 eV off, which is worse than the 0.41 eV of predicting none, and had the right sign in only 12 of 23 pairs that differ by 0.2 eV or more. Most compounds, and interface energies, are unchecked. The calculated gaps are 0.11 to 0.14 eV under the measured ones in Hara's thesis (Kyoto University). So these values are this method's, and aren't known to be a real contact's.", "properties": {}}, "notes": ["with one cell, the barrier is that of the arrangement found, and another search could give a different one", "on this polar face the barrier is rough, as the potential's slope in the semiconductor's middle is followed in a straight line to the face", "every interface is clean and at 0 K; the search lets the outer 3 to 4 Å of each crystal mix, which for a reactive metal can take up most or all of the contact, as that may be only 11 Å thick", "the search is short and can miss the lowest arrangement, and the barriers have no image lowering or band bending", "the k-mesh is shifted to leave out the zone's centre, so states at a band's very edge aren't sampled; a negative barrier means that the Fermi level lies in the band, and its size is rough", "VASP supplied the band edges' small steps from the k-mesh to the true extrema, and the spin–orbit shift", "the search could add or remove outer atoms, so the element that meets the contact needn't be the one that usually ends this face"], "electron_barrier_eV": 1.19, "hole_barrier_eV": 1.94, "hse06_band_gap_eV": 3.14, "interface_energy_J_per_m2": 1.35, "interface_energy_with_no_reservoir_J_per_m2": 1.88, "values_are": "means over the cells", "cells_without_a_result": 0, "barrier_standard_error_eV": 0.27, "barrier_standard_error_is": "from the 0.27 eV by which such a contact's cells usually scatter", "chemical_potentials_against_the_elements_eV": {"Si": -0.36, "C": -0.36, "Pd": -0.44, "Sb": -0.44}, "cells": [{"contact_face": "(0001)", "contact_strains_percent": [-1.0, -1.0], "area_angstrom2": 57.4, "formula": "C56Pd23Sb20Si63", "electron_barrier_eV": 1.19, "hole_barrier_eV": 1.94, "interface_energy_J_per_m2": 1.35, "rough_electron_barrier_at_the_opposite_face_eV": 1.38, "k_mesh": [4, 4, 1], "largest_force_eV_per_angstrom": 0.106, "relaxation_settled": true, "thickest_mixed_layer_angstrom": 0.0, "contact_atoms": 43, "contact_atoms_over_3.6_angstrom_from_the_semiconductors": 28, "structure_from_the_learned_potential": {"lattice_angstrom": [[6.152, 5.327, 0.0], [-7.689, 2.664, 0.0], [0.509, -2.49, 37.631]], "species": ["Pd", "Pd", "Pd", "Pd", "Sb", "Sb", "Sb", "Sb", "Pd", "Pd", "Pd", "Si", "Si", "Si", "Si", "Si", "Si", "Si", "C", "C", "C", "C", "C", "C", "C", "Si", "Si", "Si", "Si", "Si", "Si", "Si", "C", "C", "C", "C", "C", "C", "C", "Si", "Si", "Si", "Si", "Si", "Si", "Si", "C", "C", "C", "C", "C", "C", "C", "Si", "Si", "Si", "Si", "Si", "Si", "Si", "C", "C", "C", "C", "C", "C", "C", "Si", "Si", "Si", "Si", "Si", "Si", "Si", "C", "C", "C", "C", "C", "C", "C", "Si", "Si", "Si", "Si", "Si", "Si", "Si", "C", "C", "C", "C", "C", "C", "C", "Si", "Si", "Si", "Si", "Si", "Si", "Si", "C", "C", "C", "C", "C", "C", "C", "Si", "Si", "Si", "Si", "Si", "Si", "Si", "C", "C", "C", "C", "C", "C", "C", "Si", "Si", "Si", "Si", "Si", "Si", "Si", "Pd", "Pd", "Pd", "Pd", "Sb", "Sb", "Sb", "Sb", "Pd", "Pd", "Pd", "Pd", "Sb", "Sb", "Sb", "Sb", "Pd", "Pd", "Pd", "Pd", "Sb", "Sb", "Sb", "Sb", "Pd", "Pd", "Pd", "Pd", "Sb", "Sb", "Sb", "Sb"], "cartesian_positions_angstrom": [[0.402, 4.449, -15.109], [-2.93, 2.045, -14.966], [3.956, 3.578, -14.836], [-6.541, 3.566, -14.7], [1.56, 3.082, -13.013], [-4.776, 2.3, -12.996], [5.513, 5.336, -12.928], [-2.618, 4.853, -12.892], [2.889, 5.425, -12.856], [-1.169, 2.643, -12.864], [-0.006, 5.349, -12.666], [3.058, 5.346, -10.464], [-1.494, 2.652, -10.467], [1.545, 2.687, -10.369], [-4.608, 2.656, -10.376], [6.115, 5.318, -10.361], [-3.061, 5.316, -10.36], [0.001, 5.351, -10.37], [-6.161, 3.557, -9.813], [3.088, 3.56, -9.792], [-3.058, 3.531, -9.789], [-1.556, 0.895, -9.767], [0.009, 3.562, -9.757], [1.541, 6.224, -9.742], [-1.542, 6.22, -9.734], [3.079, 3.561, -7.876], [-3.067, 3.544, -7.876], [-1.546, 0.894, -7.873], [-6.155, 3.555, -7.873], [0.001, 3.554, -7.864], [1.544, 6.219, -7.858], [-1.54, 6.22, -7.846], [-4.611, 4.441, -7.274], [-0.001, 1.776, -7.259], [0.001, 7.11, -7.253], [1.54, 4.441, -7.253], [-1.539, 4.44, -7.252], [4.609, 4.446, -7.25], [-3.075, 1.78, -7.244], [0.0, 1.776, -5.354], [1.539, 4.44, -5.352], [-4.613, 4.441, -5.36], [4.612, 4.443, -5.35], [-3.074, 1.779, -5.348], [-1.539, 4.44, -5.35], [0.001, 7.107, -5.35], [-6.15, 3.555, -4.726], [3.076, 3.551, -4.725], [-3.077, 3.554, -4.724], [-1.538, 6.218, -4.725], [-1.537, 0.89, -4.722], [0.0, 3.552, -4.725], [1.538, 6.216, -4.723], [-6.152, 3.552, -2.832], [3.076, 3.552, -2.832], [-3.076, 3.552, -2.832], [-1.538, 6.215, -2.832], [-1.538, 0.888, -2.832], [0.0, 3.552, -2.832], [1.538, 6.215, -2.832], [-4.614, 2.664, -2.209], [-3.076, 5.327, -2.209], [-1.538, 2.664, -2.209], [0.0, 5.327, -2.209], [0.0, 0.0, -2.209], [1.538, 2.664, -2.209], [3.076, 5.327, -2.209], [-4.614, 2.664, -0.315], [-3.076, 5.327, -0.315], [-1.538, 2.664, -0.315], [0.0, 5.327, -0.315], [0.0, 0.0, -0.315], [1.538, 2.664, -0.315], [3.076, 5.327, -0.315], [-6.152, 3.552, 0.315], [3.076, 3.552, 0.315], [-3.076, 3.552, 0.315], [-1.538, 6.215, 0.315], [-1.538, 0.888, 0.315], [0.0, 3.552, 0.315], [1.538, 6.215, 0.315], [-6.152, 3.552, 2.203], [3.076, 3.552, 2.203], [-3.076, 3.552, 2.203], [-1.538, 6.215, 2.203], [-1.538, 0.888, 2.203], [0.0, 3.552, 2.203], [1.538, 6.215, 2.203], [0.0, 1.776, 2.826], [1.538, 4.44, 2.826], [-4.614, 4.44, 2.826], [4.614, 4.44, 2.826], [-3.076, 1.776, 2.826], [-1.538, 4.44, 2.826], [0.0, 7.103, 2.826], [0.005, 1.769, 4.719], [1.537, 4.439, 4.699], [-4.611, 4.428, 4.724], [4.616, 4.446, 4.719], [-3.068, 1.783, 4.724], [-1.549, 4.442, 4.724], [-0.008, 7.101, 4.719], [-6.148, 3.538, 5.38], [3.08, 3.547, 5.314], [-3.076, 3.55, 5.4], [-1.551, 6.217, 5.38], [-1.53, 0.896, 5.38], [-0.006, 3.548, 5.315], [1.538, 6.221, 5.314], [3.078, 3.551, 7.176], [1.534, 6.214, 7.176], [-0.001, 3.545, 7.177], [-1.539, 0.908, 7.283], [-6.131, 3.538, 7.282], [-1.558, 6.201, 7.283], [-3.077, 3.549, 7.318], [3.065, 5.317, 7.785], [0.012, 5.32, 7.785], [1.535, 2.673, 7.786], [0.0, -0.002, 7.92], [-4.608, 2.62, 7.94], [-3.114, 5.34, 7.941], [-1.508, 2.687, 7.941], [1.711, 2.956, 9.625], [2.729, 5.322, 9.625], [0.174, 5.026, 9.626], [-7.686, 2.664, 9.776], [-3.598, 5.378, 9.813], [-1.235, 3.09, 9.814], [-4.398, 2.182, 9.814], [4.39, 4.712, 11.15], [0.348, 1.838, 11.156], [-0.122, 6.767, 11.152], [-3.078, 3.549, 11.239], [1.53, 4.44, 12.65], [-1.721, 1.688, 12.871], [-5.372, 3.304, 12.876], [-2.155, 5.654, 12.872], [3.796, 4.729, 14.104], [0.651, 2.335, 14.114], [0.139, 6.253, 14.099], [-3.078, 3.548, 14.252], [3.018, 2.647, 15.626], [-0.762, 4.055, 15.642], [-0.004, -0.005, 15.513], [-3.821, 1.297, 15.629], [0.75, 2.169, 17.016], [-3.109, 3.563, 17.082], [3.867, 4.866, 17.008], [-0.008, 6.274, 17.041], [-5.363, 3.073, 18.556], [-1.553, 1.786, 18.43], [-2.288, 5.794, 18.476], [1.49, 4.441, 18.422], [0.72, 2.208, 19.825], [-2.945, 3.596, 19.958], [3.775, 4.933, 19.828], [0.002, 6.13, 20.019], [3.075, 2.731, 21.221], [-0.681, 3.957, 21.564], [-0.103, -0.108, 21.308], [-3.821, 1.437, 21.345]]}, "structure_relaxed_in_r2scan": {"lattice_angstrom": [[6.152, 5.327, 0.0], [-7.689, 2.664, 0.0], [0.581, -2.295, 37.562]], "species": ["Pd", "Pd", "Pd", "Pd", "Sb", "Sb", "Sb", "Sb", "Pd", "Pd", "Pd", "Si", "Si", "Si", "Si", "Si", "Si", "Si", "C", "C", "C", "C", "C", "C", "C", "Si", "Si", "Si", "Si", "Si", "Si", "Si", "C", "C", "C", "C", "C", "C", "C", "Si", "Si", "Si", "Si", "Si", "Si", "Si", "C", "C", "C", "C", "C", "C", "C", "Si", "Si", "Si", "Si", "Si", "Si", "Si", "C", "C", "C", "C", "C", "C", "C", "Si", "Si", "Si", "Si", "Si", "Si", "Si", "C", "C", "C", "C", "C", "C", "C", "Si", "Si", "Si", "Si", "Si", "Si", "Si", "C", "C", "C", "C", "C", "C", "C", "Si", "Si", "Si", "Si", "Si", "Si", "Si", "C", "C", "C", "C", "C", "C", "C", "Si", "Si", "Si", "Si", "Si", "Si", "Si", "C", "C", "C", "C", "C", "C", "C", "Si", "Si", "Si", "Si", "Si", "Si", "Si", "Pd", "Pd", "Pd", "Pd", "Sb", "Sb", "Sb", "Sb", "Pd", "Pd", "Pd", "Pd", "Sb", "Sb", "Sb", "Sb", "Pd", "Pd", "Pd", "Pd", "Sb", "Sb", "Sb", "Sb", "Pd", "Pd", "Pd", "Pd", "Sb", "Sb", "Sb", "Sb"], "cartesian_positions_angstrom": [[0.408, 4.177, -15.092], [-3.024, 1.95, -15.01], [3.496, 3.149, -14.813], [-6.458, 3.25, -14.707], [1.488, 2.856, -13.011], [-4.713, 2.155, -12.932], [5.533, 5.439, -12.862], [-2.58, 5.043, -12.878], [2.9, 5.273, -12.885], [-1.316, 2.702, -12.882], [0.062, 5.265, -12.69], [3.066, 5.34, -10.473], [-1.509, 2.664, -10.483], [1.551, 2.677, -10.371], [-4.601, 2.668, -10.352], [6.126, 5.334, -10.346], [-3.064, 5.332, -10.354], [0.008, 5.364, -10.389], [-6.15, 3.561, -9.78], [3.082, 3.566, -9.782], [-3.056, 3.55, -9.775], [-1.556, 0.904, -9.761], [0.014, 3.564, -9.773], [1.55, 6.23, -9.74], [-1.535, 6.228, -9.733], [3.08, 3.566, -7.88], [-3.065, 3.552, -7.876], [-1.548, 0.9, -7.88], [-6.15, 3.56, -7.87], [0.005, 3.558, -7.881], [1.547, 6.224, -7.862], [-1.535, 6.226, -7.855], [-4.608, 4.449, -7.256], [-0.0, 1.782, -7.253], [0.005, 7.114, -7.241], [1.541, 4.446, -7.245], [-1.532, 4.445, -7.248], [4.613, 4.45, -7.244], [-3.073, 1.786, -7.234], [0.001, 1.779, -5.356], [1.54, 4.442, -5.352], [-4.611, 4.445, -5.356], [4.612, 4.445, -5.352], [-3.074, 1.781, -5.348], [-1.535, 4.441, -5.353], [0.003, 7.11, -5.349], [-6.149, 3.557, -4.721], [3.077, 3.554, -4.719], [-3.075, 3.556, -4.72], [-1.537, 6.219, -4.722], [-1.536, 0.892, -4.718], [0.002, 3.554, -4.72], [1.539, 6.218, -4.718], [-6.152, 3.552, -2.832], [3.076, 3.552, -2.832], [-3.076, 3.552, -2.832], [-1.538, 6.215, -2.832], [-1.538, 0.888, -2.832], [0.0, 3.552, -2.832], [1.538, 6.215, -2.832], [-4.614, 2.664, -2.209], [-3.076, 5.327, -2.209], [-1.538, 2.664, -2.209], [0.0, 5.327, -2.209], [0.0, 0.0, -2.209], [1.538, 2.664, -2.209], [3.076, 5.327, -2.209], [-4.614, 2.664, -0.315], [-3.076, 5.327, -0.315], [-1.538, 2.664, -0.315], [0.0, 5.327, -0.315], [0.0, 0.0, -0.315], [1.538, 2.664, -0.315], [3.076, 5.327, -0.315], [-6.152, 3.552, 0.315], [3.076, 3.552, 0.315], [-3.076, 3.552, 0.315], [-1.538, 6.215, 0.315], [-1.538, 0.888, 0.315], [0.0, 3.552, 0.315], [1.538, 6.215, 0.315], [-6.152, 3.552, 2.203], [3.076, 3.552, 2.203], [-3.076, 3.552, 2.203], [-1.538, 6.215, 2.203], [-1.538, 0.888, 2.203], [0.0, 3.552, 2.203], [1.538, 6.215, 2.203], [0.0, 1.776, 2.826], [1.538, 4.44, 2.826], [-4.614, 4.44, 2.826], [4.614, 4.44, 2.826], [-3.076, 1.776, 2.826], [-1.538, 4.44, 2.826], [0.0, 7.103, 2.826], [0.006, 1.77, 4.723], [1.538, 4.441, 4.703], [-4.611, 4.429, 4.727], [4.618, 4.449, 4.722], [-3.065, 1.785, 4.727], [-1.548, 4.446, 4.728], [-0.007, 7.104, 4.723], [-6.146, 3.541, 5.381], [3.081, 3.549, 5.311], [-3.075, 3.553, 5.4], [-1.55, 6.221, 5.38], [-1.528, 0.9, 5.38], [-0.006, 3.552, 5.312], [1.541, 6.224, 5.312], [3.08, 3.552, 7.172], [1.54, 6.22, 7.174], [-0.002, 3.553, 7.175], [-1.534, 0.911, 7.291], [-6.134, 3.543, 7.293], [-1.555, 6.211, 7.292], [-3.076, 3.555, 7.327], [3.067, 5.315, 7.775], [0.018, 5.328, 7.777], [1.533, 2.683, 7.775], [0.001, 0.004, 7.932], [-4.605, 2.622, 7.943], [-3.116, 5.346, 7.941], [-1.504, 2.696, 7.942], [1.706, 2.955, 9.62], [2.758, 5.329, 9.621], [0.158, 5.049, 9.622], [-7.695, 2.674, 9.801], [-3.612, 5.385, 9.824], [-1.219, 3.092, 9.83], [-4.387, 2.164, 9.824], [4.378, 4.698, 11.165], [0.367, 1.869, 11.177], [-0.104, 6.773, 11.164], [-3.078, 3.547, 11.232], [1.519, 4.384, 12.624], [-1.743, 1.683, 12.843], [-5.372, 3.303, 12.887], [-2.155, 5.624, 12.848], [3.754, 4.67, 14.039], [0.597, 2.33, 14.088], [0.149, 6.202, 14.058], [-3.1, 3.554, 14.245], [2.981, 2.618, 15.594], [-0.803, 4.027, 15.621], [-0.045, -0.045, 15.437], [-3.844, 1.3, 15.59], [0.732, 2.074, 16.979], [-3.132, 3.529, 17.094], [3.855, 4.876, 16.928], [-0.049, 6.282, 16.974], [-5.377, 3.027, 18.56], [-1.522, 1.779, 18.429], [-2.33, 5.793, 18.413], [1.486, 4.428, 18.345], [0.763, 2.259, 19.786], [-2.869, 3.629, 19.964], [3.788, 4.925, 19.734], [-0.079, 6.029, 19.92], [3.115, 2.75, 21.19], [-0.653, 3.889, 21.581], [-0.088, -0.14, 21.276], [-3.884, 1.381, 21.089]]}}], "notes_on_the_results": {"notes": ["the search could add or remove atoms at the chemical potentials given, as if from a reservoir, and the interface energy includes what that gained; had the two crystals been their only source, with pure elements left over, the same cells would give 1.88 J/m², or less if those elements reacted in turn"]}, "run_times": ["structure search with the learned potential PET-MAD (162 atoms): 704 s on 16 vCPUs (AMD EPYC).", "r²SCAN relaxation in our DFT code (162 atoms): 362 s on 16 vCPUs (Intel Xeon).", "r²SCAN single point in our DFT code (162 atoms): 380 s on 16 vCPUs (AMD EPYC)."]}